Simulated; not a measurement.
{"formula": "ScCoPt2", "space_group": "P4/mmm", "property": "relaxed structure and formation energy", "method": {"name": "r²SCAN", "program": "our DFT code", "known_error": "On magnetic metals in our tests, it missed measured formation enthalpies by 0.08 eV per atom and volumes by 2% on average. Its competing phases and elements may have used any of our builds. Put on one zero, their energies agreed within 0.13 meV per atom in nine of ten, but about one magnetic run in fifty ended in another state."}, "notes": ["A learned potential took the relaxation's first steps, and DFT finished it. No distortion of lower symmetry was looked for, except any that an order of spins or orbitals brings, so the crystal may be unstable against one.", "The values with spin–orbit coupling rest on a further run, with no atom moved and the spins started along c. All the others leave it out. In our tests on six compounds, our DFT code and VASP differed by 0.01 eV per atom on average in the coupling's effect on the formation energy.", "The hull is built from a list of measured and predicted phases of these elements, in the same method. Most of those were relaxed by a learned potential and then loosely by DFT, which in a few left the potential's cell as it was.", "In our tests the cohesive energies of 22 transition metals missed by 0.4 eV per atom on average, and a compound carries its elements' errors in proportion.", "The states at the Fermi level are averaged over about 0.1 eV.", "The formation energy is relative to hcp Sc (ferromagnetic in r²SCAN, unlike the real metal; the moments lower that metal by about 40 meV per Sc atom), ferromagnetic fcc Co (lower in r²SCAN than its usual form) and fcc Pt.", "Our list of phases has no other structure of this formula, so none was compared.", "r²SCAN puts the magnetic metals Cr, Fe and Co too low in energy beside many of their compounds, so one that has been made can seem unstable, most of all where that element is among its competing phases. In our tests, the formation energies of CoSb, Co₂P, Zr₂Co, HfCo₂, FeGe, FeSi and Cr₃Si lay about 0.1 to 0.2 eV per atom above measured ones, but those of Pt's alloys with Cr or Fe (CrPt₃, FePt, FePt₃ and Fe₃Pt) lay about as far below.", "r²SCAN can give a metal moments that are too large, or that the real one lacks, and can choose the wrong order."], "caution": "Some of these results are doubtful; see the notes after them.", "structure": {"cell": {"a": 3.991, "c": 3.788}, "sites": [["Sc", "1a", 0, 0, 0], ["Co", "1c", 0.5, 0.5, 0], ["Pt", "2e", 0, 0.5, 0.5]], "relaxed_in": "r²SCAN", "before_relaxation": {"source": "a calculated one from the Alexandria database", "space_group": "P4/mmm", "cell": {"a": 3.961, "c": 3.863}, "sites": [["Sc", "1a", 0, 0, 0], ["Co", "1c", 0.5, 0.5, 0], ["Pt", "2e", 0, 0.5, 0.5]]}}, "values": {"formation_energy_eV_per_atom": -0.851, "energy_above_hull_meV_per_atom": 62, "cohesive_energy_eV_per_atom": 5.88, "band_gap_eV": 0.0, "states_at_fermi_level_per_eV_per_atom": 0.34, "unenhanced_sommerfeld_coefficient_mJ_per_K2_per_mol_of_atoms": 0.79, "density_g_per_cm3": 13.59, "volume_Å3_per_atom": 15.09, "magnetic_order": "antiferromagnetic", "kind_of_order_is_decided_in_this_method": true, "net_moment_μB_per_formula_unit": 0.0, "formation_energy_with_spin_orbit_eV_per_atom": -0.831, "band_gap_with_spin_orbit_eV": 0.0, "states_at_fermi_level_with_spin_orbit_per_eV_per_atom": 0.33, "dimensions_of_bonding": 3, "is_polar": false, "nearest_neighbours_Å": {"Co–Pt": 2.75, "Sc–Pt": 2.75}, "neighbours": {"Sc": "8 Pt at 2.75 Å and 4 Co at 2.82 Å [cuboctahedron]", "Co": "8 Pt at 2.75 Å and 4 Sc at 2.82 Å [cuboctahedron]", "Pt": "4 Sc at 2.75 Å, 4 Co at 2.75 Å and 4 Pt at 2.82 Å [cuboctahedron]"}, "shortest_distances_of_other_pairs_Å": {"Sc–Sc": 3.79, "Co–Co": 3.79}, "lowest_mixture_of_other_formulas": [{"formula": "ScPt2", "space_group": "I4_1/amd", "share_of_atoms": 0.75, "formation_energy_eV_per_atom": -1.218, "structure_is_from": "Alexandria"}, {"formula": "Co", "share_of_atoms": 0.25}], "energy_above_that_mixture_meV_per_atom": 62}, "notes_on_the_results": {"notes": ["In its magnetic order, a distortion strains the crystal by up to 2.0%, which is averaged out in the structure that is given."]}, "run_times": {"relaxation_and_ground_state": ["The learned potential PET-OMat, first guess at the structure, which DFT may not use (4 atoms): 11 s on 4 vCPUs (AMD EPYC).", "Our DFT code, r²SCAN single point, 12 runs: from 6 s (4 atoms, 588 k-points, light settings) to 43 s (8 atoms, 384 k-points, spin-polarised, light settings) on 4 vCPUs (Intel Xeon), summing to 3.4 min.", "Our DFT code, r²SCAN single point, 5 runs (spin-polarised): from 14 s (16 atoms, 160 k-points, light settings) to 41 s (16 atoms, 864 k-points) on 16 vCPUs, summing to 2.0 min.", "Our DFT code, r²SCAN relaxation (4 atoms, 600 k-points, spin-polarised, 5 steps): 30 s on 4 vCPUs (Intel Xeon).", "Our DFT code, r²SCAN relaxation, 6 runs (spin-polarised): from 8 s (8 atoms, 300 k-points, 5 steps) to 61 s (8 atoms, 1,728 k-points, 4 steps) on 16 vCPUs, summing to 3.0 min.", "Our DFT code, r²SCAN single point with band energies (8 atoms, 1,728 k-points, bands at 324 k-points, spin-polarised): 58 s on 16 vCPUs (Intel Xeon).", "Our DFT code, r²SCAN single point with density of states (8 atoms, 160 k-points, 1,280-point k-mesh for the density of states, spin-polarised): 12 s on 16 vCPUs (AMD EPYC).", "Our DFT code, r²SCAN+SOC single point with density of states (8 atoms, 160 k-points, 1,280-point k-mesh for the density of states): 74 s on 16 vCPUs (Intel Xeon).", "Together these used 2.2 vCPU-hours."]}}